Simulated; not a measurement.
{"formula": "MgSiO3", "space_group": "P2_1/c", "property": "point defect", "of": {"defect": "O vacancy", "site": ["O", "4e", 0.3938, 0.2185, 0.5115]}, "method": {"name": "HSE06 supercell at one k-point, with the atoms relaxed from where r²SCAN left them after a search in PBEsol, and corrected for its size, with r²SCAN's changes of energy in a larger supercell of 160 atoms", "program": "VASP 6.6.1, with our DFT code for the band gap and the permittivities, and pydefect 0.10.1 for the correction", "known_error": "Seven anion vacancies' levels were 0.5 eV from measured ones on average; those tests had no larger supercell and no relaxation in the hybrid."}, "notes": ["Only the nearest neighbours are listed, so longer bonds may be left out. An element's sites are numbered in the order in which the structure lists them.", "The remaining notes are on the crystal's structure and ground state.", "The gap in r²SCAN is typically 20 to 30% too narrow, by our tests."], "caution": "Some of these results are doubtful; see the notes after them.", "structure": {"cell": {"a": 9.375, "b": 8.81, "c": 5.166, "beta": 103.28}, "sites": [["Mg", "4e", 0.2441, 0.0127, 0.4573], ["Mg", "4e", 0.2489, 0.6536, 0.4652], ["Si", "4e", 0.0536, 0.1629, 0.825], ["Si", "4e", 0.4567, 0.159, 0.2527], ["O", "4e", 0.1057, 0.193, 0.1543], ["O", "4e", 0.1239, 0.6604, 0.7474], ["O", "4e", 0.1344, 0.0176, 0.7447], ["O", "4e", 0.3665, 0.6604, 0.1797], ["O", "4e", 0.3769, 0.5009, 0.6979], ["O", "4e", 0.3938, 0.2185, 0.5115]], "relaxed_in": "r²SCAN", "starting_structure": "a measured one from the Crystallography Open Database"}, "values": {"host_band_gap_eV": 6.73, "stable_charges": [2, 0, -1], "further_charges_may_be_stable": true, "transition_levels": [{"charges": "+2/0", "above_valence_band_eV": 3.24, "below_conduction_band_eV": 3.5}, {"charges": "0/-1", "above_valence_band_eV": 6.6, "below_conduction_band_eV": 0.13}]}, "ground_state": {"method": "r²SCAN", "program": "our DFT code", "energy_above_hull_meV_per_atom": 0, "magnetic_order": "none"}, "notes_on_the_results": {"notes": ["Charges from +2 to −2 were calculated, in a supercell of 80 atoms whose images lie 9.6 Å apart. There, at one mean-value k-point, away from Γ, VASP relaxed 30 defect structures with PBEsol, and then, with r²SCAN, the best at each charge that the defect held. A relaxation stops, often at its first step in the second functional, once it is predicted to gain under 4 meV more in the first or 8 meV in the second, and that gain is counted. One that runs out of steps may have up to 50 meV left. The size correction (after Kumagai and Oba) uses a static permittivity of 6.0 to 7.5 by axis. Each of three sites of O had its own search through the charges. The numbers here are for the site O6, on which the defect costs least in r²SCAN, to within 0.1 eV, in mid-gap. Of the six sites that O has, only three were calculated.", "VASP then relaxed the perfect cell and five of the defect's structures in HSE06, on the same lattice. The perfect cell's atoms moved by up to 0.01 Å, which gained 0.02 eV, and the defect's structures were given the same moves beforehand. The valence-band top is the perfect cell's highest level, moved by r²SCAN's step from its k-point to the true top. The gap of 6.73 eV is HSE06's by our DFT code on r²SCAN's structure, plus the 0.01 eV by which relaxing widened it at the cell's k-point.", "With r²SCAN, VASP also relaxed the states that are stable or nearly so in a larger supercell, of 160 atoms whose images lie 12.3 Å apart, and corrected them likewise. That changed their energies by +0.30 eV at +2, −0.01 eV at +1, −0.06 eV at 0, −0.01 eV at −1 and −0.06 eV at −2. HSE06 wasn't run in that cell, and its energies at those charges are given the same changes. A still larger cell might move a level by up to as much again, either way.", "As the Fermi level rises through the gap, the defect's charge goes from +2 to 0, then −1. (+2/0) lies 3.24 eV above the valence-band top and 3.50 eV below the conduction-band bottom. It takes more than one electron at once (negative U), and there the charge +1 lies 1.54 eV higher. (0/−1) lies 6.60 eV above the valence-band top and 0.13 eV below the conduction-band bottom.", "Counting from the valence-band top, the study from r²SCAN's energies, in HSE06's gap of 6.72 eV on r²SCAN's structure, has (+2/0) at 3.15 eV; (0/−1) at 6.61 eV.", "At a charge of +2, one Si atom nearby moves 1.0 Å away from the site, and then has 4 O at 1.58 to 1.77 Å, while one other Si atom moves 0.9 Å away from the site. At a charge of 0, its 2 nearest Si (at first 1.65 Å away) move about 0.2 Å inwards. At a charge of −1, with one unpaired electron and 63% of the atoms' spin on two Si and one O, its 2 nearest Si (at first 1.65 Å away) move about 0.3 Å inwards.", "The defect's own relaxation in HSE06 gained 0.02 eV at +2, 0.01 eV at +1, 0.01 eV at 0, 0.02 eV at −1 and 0.04 eV at −2.", "The levels on the other sites are only for information, and are from r²SCAN's energies in the first supercell, counted from HSE06's valence-band top. On O3 it costs 0.17 eV more in mid-gap, and has (+2/0) at 2.96 eV; (0/−2) at 6.32 eV. On O4 it costs 0.49 eV more in mid-gap, and has (+2/+1) at 2.82 eV; (+1/0) at 2.93 eV. Another site is within 0.1 eV of the cheapest somewhere in the gap, and its donor and deepest levels may differ from the reported site's by over 0.25 eV, so the real crystal may have both sites' levels.", "In the study in r²SCAN, the last electron at a charge of −1 is bound hardly more deeply, if at all, than one that traps itself in the perfect crystal, which gains 0.41 eV with its self-interaction avoided. So it may belong or pass to the host, and that charge may not be stable. HSE06 often makes so wide a gap too narrow, by a few tenths of an eV or, in the widest, by over 2 eV, so levels may lie further from one edge or both than is given, and one just inside the true gap may be missed."]}, "run_times": {"this_property": ["Our DFT code, r²SCAN single point (40 atoms, 24 k-points): 24 s on 4 vCPUs (Intel Xeon 6975P-C).", "Our DFT code, HSE06 single point with band energies (40 atoms, 16 k-points, bands at 4 k-points): 3.5 min on 16 vCPUs (AMD EPYC).", "Our DFT code, r²SCAN single point with band energies (40 atoms, 54 k-points, bands at 4 k-points): 43 s on 4 vCPUs (AMD EPYC 7R13).", "Our DFT code, r²SCAN DFPT Γ-point phonons, permittivity and Born charges with their ground state (40 atoms, 24 k-points, further k-points of its own for the field's response): 2.1 min on 16 vCPUs (AMD EPYC).", "pydefect, finite-size charge corrections, 40 runs: 2 to 3 s each on 4 vCPUs, summing to 83 s.", "Its runs, timed or not, include those on the perfect crystal, and the semilocal search for the defect's structures."]}}